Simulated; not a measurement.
{"step": "SiH2Cl2* → SiH2Cl* + Cl*", "covered_by": "I*, 8 in the cell, or 5.9 a nm²", "face": "C54-TiSi₂(111)", "about": "Part of a network of reactions for the thermal atomic layer deposition of TiSi2 on itself. The slab was cut from the crystal at rev-vdW-DF2's lattice (a = 4.805, b = 8.267, c = 8.541 Å), and is 6.9 Å thick, with its lowest 42% of atoms held and Si outermost. In rev-vdW-DF2 it had the lowest surface energy of 26 endings of 9 low-index faces that aren't polar, each in its smallest cell, at chemical potentials midway between those of the film's equilibria with its two neighbouring solids. In rev-vdW-DF2's tests of this slab with Cl, CO and an adatom, a finer k-mesh than the energies' moved an energy of adsorption by up to 0.01 eV (1.1%), a wider cell (where the site was the same) by 0.006 eV (0.5%), and more held layers by 0.04 eV (3.5%), where the percentages are of those energies' mean size. The film is taken to be this form of the crystal, though it may grow in another, or be amorphous.", "method": "Plane-wave PAW DFT in our DFT code. rev-vdW-DF2 made the structures and vibrations, from starts that learned potentials proposed, and r²SCAN+rVV10, optB88-vdW and RPBE are single points on those structures. optB88-vdW is close kin to rev-vdW-DF2, so their agreement shows little. RPBE has no dispersion, so it binds large fragments too weakly, to the slab and to each other. A star marks what is adsorbed. Energies are electronic, with no zero-point energy unless they say so. PET-MAD ran with D3 dispersion. The slab is Ti24Si48, with its lowest 30 atoms held, in a cell of 1.36 nm² by 25 Å, with a dipole correction. Its k-mesh is 2×2 shifted for structures and 3×3 for energies, which are extrapolated from a Gaussian smearing of 0.2 eV. Each energy had a search for lower electronic states. rev-vdW-DF2's also tested for a magnet, and the other methods have spin only where it found one. In a bond or a structure the slab's atoms are marked (s) and the layer's (l), and z is from the slab's highest atom under the layer alone. Atoms count as bonded within 1.22 times the sum of their covalent radii plus 0.1 Å, and hollows of different stacking aren't told apart. Wavenumbers are with the slab held still, so by the reduced mass the stretch of a bond to one of its atoms is too low, by up to about half where that atom is much the lighter. The layer is held still too, so the stretch of a heavy atom's bond to one of its light atoms can be several times too low. The layer's copies are spectators, and whatever the equation names is added to them. Every structure has that same count, which stay whole on the slab but are arranged anew, and its energy is taken against the layer alone, as its own search arranged it, which needn't be the lowest way. What is added can squeeze the spectators into the rest of a small cell, which can cost more than on a wide face at this coverage. Only a metal atom that is added, bare or in a complex, may bond to spectators, and not if one of its ligands is their like. Any other bond to one counts as another species, and so as another step. Whether such a layer would form, or last at a process's temperature, isn't tested here. Each reactant and product is at its lowest found, in a cell of its own with the whole layer. But SiH2Cl2* was sought by landing the free molecule, so a lower form may lie behind a barrier. A path may pass through such a form, and the values still count from the given one.", "the_layer_alone_in_rev-vdW-DF2": {"copies_by_their_bonds": {"I to 1 Si and 1 Ti": 6, "I to 1 Si": 2}}, "search": "The learned potential PET-MAD began 18 scans and 40 guesses with the bonds half made, tried tops in 112 further arrangements of the spectators, and refined the lowest. DFT tried 2 of its lowest paths, and a lower one may exist. Moves between sites, of the spectators too, are taken to be faster than the step.", "known_errors": ["Against 15 barriers of small molecules on Ru, Rh, Ir and NiAl, derived from measurements (three are those of functionals that match molecular beams, one of them RPBE), the mean absolute error was 0.41 eV (46% of the mean size) in rev-vdW-DF2, 0.50 (55%) in r²SCAN+rVV10, 0.35 (39%) in optB88-vdW and 0.16 (18%) in RPBE. On average rev-vdW-DF2 put the 7 from the gas 0.56 eV (77%) too low, the 5 splittings on the surface 0.29 eV (31%) too low and the 3 recombinations 0.28 eV (22%) too high. In rev-vdW-DF2, 29 differences between them of over 0.2 eV (0.87 on average) were 58% off, and 86% had the right sign. So rev-vdW-DF2 missed our pass mark (0.2 eV and 25%, with differences under 50% off and 85% right in sign). RPBE met it. Trends between faces are barely tested. No measured case had a halogen, a precursor or a large ligand, or was on Mo or a silicide.", "That check is of clean faces. Among spectators only two values were checked, water's binding among O on Ru and CO's barrier to burning among O on Rh (with 0.44 of a layer, against the measured 0.5), and the mean absolute error was 0.18 eV (20% of the mean size) in rev-vdW-DF2, 0.33 (37%) in r²SCAN+rVV10, 0.18 (21%) in optB88-vdW and 0.27 (30%) in RPBE. These are too few for a pass.", "A lower arrangement may exist. A fragment that is no step's reactant has seldom had such a start.", "Of 161 random states and tops on covered faces, a search twice as long from another seed found one lower by over 0.1 eV for 29 (18%), by 1.12 eV at most, and only a higher one for 25. It found one for 1 of the 2 that had none.", "In 14 random cases with no spin in the narrower cells, VASP's r²SCAN+rVV10 gave the saddles' heights over their two ends within 0.008 eV of this program's on average (1.0% of their mean size), and 0.04 eV at worst."], "outcome": "The top is a saddle that was converged on DFT's forces, with a negative curvature along its mode. DFT relaxations from its two sides gave the structures before and after it. Those could stop at 0.05 eV/Å, so either may be a shelf and no true minimum. The saddle's mode hardly changes the reacting Si–Cl distance, so it's mainly another motion, such as a turn, a slide or an approach to the slab.", "top_above_the_reactants_eV": {"covered": {"rev-vdW-DF2": 1.26, "r²SCAN+rVV10": 1.37, "optB88-vdW": 1.43, "RPBE": 1.92, "range": "0.66 eV, 44% of their mean size (0.17 eV without RPBE)"}}, "top_above_the_free_molecule_eV": {"covered": {"rev-vdW-DF2": 0.86, "r²SCAN+rVV10": 0.94, "optB88-vdW": 0.92, "RPBE": 2.15, "range": "1.29 eV, 106% of their mean size (0.08 eV without RPBE)", "signs": "agree"}}, "top_above_the_products_eV": {"covered": {"rev-vdW-DF2": 1.14, "r²SCAN+rVV10": 1.05, "optB88-vdW": 1.16, "RPBE": 0.77, "range": "0.39 eV, 38% of their mean size (0.11 eV without RPBE)"}}, "reaction_energy_eV": {"covered": {"rev-vdW-DF2": 0.12, "r²SCAN+rVV10": 0.32, "optB88-vdW": 0.28, "RPBE": 1.15, "range": "1.03 eV, 220% of their mean size (0.20 eV without RPBE)", "signs": "agree"}, "clean": {"rev-vdW-DF2": -0.31, "r²SCAN+rVV10": -0.25, "optB88-vdW": -0.33, "RPBE": -0.28}}, "rates": {"about": "By transition-state theory, at kT/h over the highest in free energy of the top and the two sides, with no tunnelling, diffusion or count of equivalent paths. Where two fragments meet, a constant is per site, and is to be multiplied by both coverages. The adsorbate's atoms vibrate harmonically on a rigid slab, with imaginary modes and those under 50 cm⁻¹ raised to that, which understates the entropy of what is loosely bound. They leave out the layer's own vibrations and the entropy of its arrangements.", "°C": [200, 300, 400], "forward": {"rev-vdW-DF2_zero_point_change_to_the_top_eV": -0.05, "rev-vdW-DF2_prefactor_over_the_top_at_300_°C_per_s": "9.6e+10", "log10_rate_constant_per_s": {"rev-vdW-DF2": [-1.9, 0.3, 1.9], "r²SCAN+rVV10": [-3.1, -0.6, 1.1], "optB88-vdW": [-3.8, -1.2, 0.6], "RPBE": [-9.0, -5.5, -3.1], "range": [7.1, 5.8, 5.0], "range_without_RPBE": [1.9, 1.5, 1.3]}}, "backward": {"rev-vdW-DF2_zero_point_change_to_the_top_eV": -0.02, "rev-vdW-DF2_prefactor_over_the_top_at_300_°C_per_s": "5.9e+11", "log10_rate_constant_per_s": {"rev-vdW-DF2": [-0.1, 1.9, 3.4], "r²SCAN+rVV10": [0.9, 2.8, 4.1], "optB88-vdW": [-0.3, 1.8, 3.3], "RPBE": [3.9, 5.2, 6.2], "range": [4.2, 3.4, 2.9], "range_without_RPBE": [1.2, 1.0, 0.8]}}, "from_the_gas": {"about": "Of an ideal gas that is trapped at every collision, and then either leaves or takes this step, on 15 sites a nm². It assumes a free way to where the path begins, which may be a ready hole in the layer, so the real chance may be orders of magnitude lower.", "collisions_per_site_and_s_at_10_Pa": [8000.0, 7300.0, 6700.0], "log10_chance_per_collision_if_the_way_in_is_free": {"rev-vdW-DF2": [-14.0, -12.3, -11.1], "r²SCAN+rVV10": [-14.9, -13.1, -11.7], "optB88-vdW": [-14.6, -12.8, -11.5], "RPBE": [-27.8, -23.7, -20.8], "range": [13.8, 11.4, 9.7], "range_without_RPBE": [0.9, 0.8, 0.6]}}}, "in_rev-vdW-DF2": {"apart": {"SiH2Cl2*": "it lies clear of the slab", "Cl*": "Cl to 1 Si", "SiH2Cl*": "Si to 1 Si"}, "along_the_path": {"before": {"eV_against_the_top_on_the_structures_mesh": -1.26, "parting_Si2–Cl5_Å": 2.06, "bonded": "it lies clear of the slab"}, "top": {"eV_against_the_top_on_the_structures_mesh": 0.0, "parting_Si2–Cl5_Å": 3.27, "bonded": "Si to 2 Si; H to 1 Ti; Cl to 1 Si"}, "after": {"eV_against_the_top_on_the_structures_mesh": -0.53, "parting_Si2–Cl5_Å": 3.18, "bonded": "Si to 1 Si; Cl to 1 Si and 1 Ti"}}, "at_the_top": {"bonds_to_the_slab_Å": {"Si2–Si(s)": [2.43, 2.77], "H3–Ti(s)": [2.05], "Cl5–Si(s)": [2.14]}, "own_bonds_Å": {"Cl1–Si2": 2.09, "Si2–H3": 1.59, "Si2–H4": 1.48}, "bader_charge_e": -0.86, "bader_charges_e": {"Cl1": -0.72, "Si2": 1.85, "H3": -0.63, "H4": -0.63, "Cl5": -0.72}, "work_function_eV": {"the_layer_alone": 4.85, "with_it": 5.11}, "wavenumbers_cm-1": "57i 76 89 109 126 171 254 289 466 568 630 731 987 1536 2153", "to_the_nearest_spectators_Å": ["H4–I(l) 2.70", "Cl5–I(l) 3.47", "Si2–I(l) 3.53"], "structure_Å": "Cl1 0.00 0.00 2.90; Si2 0.16 0.65 0.92; H3 -1.38 0.65 0.53; H4 0.72 2.02 0.95; Cl5 -1.57 3.22 1.98; Si(s) -0.19 -0.46 -1.59; Si(s) 1.92 -0.55 -0.24; Ti(s) -2.11 1.15 -1.31; Si(s) -1.18 3.47 -0.10; I(l) 1.76 4.46 1.46; I(l) -3.24 6.20 2.58; I(l) -1.36 -2.52 0.62"}}, "notes": ["SiH2Cl2* is bound differently on the clean face (Si to 2 Si and 1 Ti; H to 1 Si and 1 Ti), so the two faces' values are of unlike states.", "The clean face's top is no saddle.", "In RPBE the reactant lies above the free molecule at this structure, so barriers and rates from that state mean little there."], "doubts": ["Some of these results are doubtful; see the notes after them."], "notes_on_the_results": {"doubts": ["SiH2Cl2*, with the layer, moves an atom of the slab by about 1.21 Å, so it doesn't simply lie on the face as that was cut.", "In rev-vdW-DF2 2 of 5 starts of SiH2Cl2* on the clean face didn't stay as they were. The lowest of those became SiHCl2* + H*, 0.19 eV below the given state, which may be short-lived.", "Cl*, with the layer, moves an atom of the slab by about 1.15 Å, so it doesn't simply lie on the face as that was cut.", "The top, with the layer, moves an atom of the slab by about 1.06 Å, so it doesn't simply lie on the face as that was cut.", "The top is taken against the reactant's rearranged layer too."]}, "run_times": ["a search for a fragment's layers with the learned potential PET-MAD (90 atoms): 1,979 s on 16 vCPUs (AMD EPYC).", "anneals by molecular dynamics, and relaxations with a learned potential, and not DFT (80 atoms): 102 s on one shared H100.", "relaxations with a learned potential, and not DFT (80 atoms): 1 s on one shared H100.", "rev-vdW-DF2 relaxation of a slab in our DFT code, 5 runs (80 atoms): 59 to 131 s each on 16 vCPUs (AMD EPYC, Intel Xeon).", "rev-vdW-DF2 single point on a slab in our DFT code, with a search for lower electronic states, 6 runs (80 to 85 atoms): 20 to 368 s each on 16 vCPUs (AMD EPYC).", "a search for a fragment's poses with the learned potential PET-MAD (77 atoms): 497 s on 16 vCPUs (AMD EPYC).", "a search for a step's saddles with the learned potential PET-MAD, 2 runs (77 to 85 atoms): 1,025 to 2,050 s each on 16 vCPUs (AMD EPYC, Intel Xeon).", "a search for a fragment's poses among spectators with the learned potential PET-MAD (85 atoms): 383 s on 16 vCPUs (AMD EPYC).", "rev-vdW-DF2 search for a saddle and its ends in our DFT code, with the learned potential PET-MAD choosing the steps (85 atoms): 1,965 s on 16 vCPUs (Intel Xeon).", "r²SCAN+rVV10 single point on a slab in our DFT code, with a search for lower electronic states, 3 runs (80 to 85 atoms): 107 to 182 s each on 16 vCPUs (AMD EPYC).", "optB88-vdW single point on a slab in our DFT code, with a search for lower electronic states, 3 runs (80 to 85 atoms): 37 to 46 s each on 16 vCPUs (AMD EPYC).", "RPBE single point on a slab in our DFT code, with a search for lower electronic states, 3 runs (80 to 85 atoms): 38 to 41 s each on 16 vCPUs (AMD EPYC, Intel Xeon).", "rev-vdW-DF2 force constants of an adsorbate by finite differences in our DFT code (85 atoms): 439 s on 16 vCPUs (AMD EPYC)."]}